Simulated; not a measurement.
{"formula": "CuH", "space_group": "P6_3mc", "property": "relaxed structure and ground state", "method": {"name": "RPBE", "program": "dft", "in_general": "The crystal is relaxed with density functional theory in a plane-wave PAW code, using RPBE, a GGA functional, with spin. DFT starts from a learned potential's guess (PET-MAD or PET-OMat) where that lies near the starting structure, and from the starting structure too where the guess goes far. A few collinear magnetic orders are tried wherever a moment survives, and the relaxation keeps the starting symmetry unless such an order lowers it. All this is at 0 K, for perfectly ordered crystals, without zero-point energy, spin–orbit coupling, a Hubbard U or long-range dispersion forces."}, "values": {"volume_Å3_per_atom": 8.39, "density_g_per_cm3": 6.39, "formation_energy_eV_per_atom": 0.193, "band_gap_eV": 0.58, "least_direct_gap_eV": 1.54, "magnetic_order": "none"}, "structure": {"cell": {"a": 2.893, "c": 4.631}, "sites": [["Cu", "2b", "1/3", "2/3", 0], ["H", "2b", "1/3", "2/3", 0.3803]], "relaxed_in": "RPBE", "starting_structure": "a measured one from the Crystallography Open Database", "before_relaxation": {"space_group": "P6_3mc", "cell": {"a": 2.893, "c": 4.614}, "sites": [["Cu", "2b", "1/3", "2/3", 0], ["H", "2b", "1/3", "2/3", 0.385]]}}, "measured": ["Measured at an unlisted temperature: a = 2.893 Å and c = 4.614 Å (Wyckoff, Crystal Structures, volume 1, 1963; COD 9008866). The relaxed volume is 0.4% larger. In the measured cell, the relaxed fractional coordinates put every atom within 0.02 Å of its measured place."], "notes_on_the_results": {"notes": ["Relaxed CuH: space group P6_3mc, 4 atoms in the primitive cell, 8.39 Å³ per atom, 6.39 g/cm³", "Neighbours: Cu has 4 H at 1.76 Å and 12 Cu (6 at 2.85 and 6 at 2.89 Å) [CuH₄ tetrahedron]. H has 4 Cu at 1.76 Å.", "Formation energy: 0.193 eV per atom, from fcc Cu (space group Fm-3m) and H₂ molecules.", "Magnetism: no moments survive from a start with parallel spins.", "Band gap (RPBE): 0.58 eV, indirect, from a point near k = (0.24, 0.24, 0) to Γ. The least direct gap is 1.54 eV, at a point near k = (0.33, 0.32, 0). Here k is in the reciprocal axes of the conventional cell."]}, "run_times": {"this_calculation": ["RPBE single point, 3 runs (4 atoms): from 3 s (320 k-points, spin-polarised) to 3 s (1,352 k-points) on 4 vCPUs (AMD EPYC), summing to 9 s.", "RPBE relaxation (4 atoms, 726 k-points, 6 steps): 3 s on 4 vCPUs (AMD EPYC).", "RPBE single point with band energies, 5 runs (4 atoms, 847 k-points): from 2 s (bands at 21 k-points) to 4 s (bands at 260 k-points) on 4 vCPUs (AMD EPYC), summing to 13 s.", "Together these used 1.7 vCPU-minutes."]}}